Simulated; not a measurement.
{"formula": "HfZrO4", "space_group": "P-4m2", "property": "point defect", "of": {"defect": "interstitial Hf"}, "method": {"name": "HSE06 supercell at one k-point, with the atoms held where r²SCAN left them after a search in PBEsol, and corrected for its size", "program": "VASP 6.6.1, with our DFT code for the band gap and the permittivities, and pydefect 0.10.1 for the correction", "known_error": "This sort of defect wasn't checked systematically, but donors' levels deeper than 0.1 eV were 0.3 eV from measured ones on average, and anion vacancies' 0.5 eV."}, "notes": ["Charges from +4 to 0 were calculated, in a supercell of 60 atoms whose images lie 9.6 Å apart. There, at one mean-value k-point, away from Γ, VASP relaxed twelve defect structures with PBEsol, and then, with r²SCAN, the best at each charge that the defect held. A relaxation stops, often at its first step in the second functional, once it is predicted to gain under 4 meV more in the first or 8 meV in the second, and that gain is counted. One that runs out of steps may have up to 50 meV left. The size correction (after Kumagai and Oba) uses a static permittivity of 17 to 104 by axis.", "Only its likeliest places were calculated, so a lower one may have been missed. Only the nearest neighbours are listed, so longer bonds may be left out.", "The remaining notes are on the crystal's structure and ground state.", "The gap in r²SCAN is typically 20 to 30% too narrow, by our tests."], "caution": "Some of these results are doubtful; see the notes after them.", "structure": {"cell": {"a": 3.589, "c": 5.215}, "sites": [["Hf", "1a", 0, 0, 0], ["Zr", "1c", 0.5, 0.5, 0.5], ["O", "2g", 0, 0.5, 0.1951], ["O", "2g", 0, 0.5, 0.6979]], "relaxed_in": "r²SCAN", "starting_structure": "an ordered model of a disordered alloy, made by putting other elements into a structure from the Materials Project or the Crystallography Open Database and relaxing it with the learned potential PET-OMat"}, "values": {"host_band_gap_eV": 5.96, "stable_charges": [4, 2, 0], "further_charges_may_be_stable": true, "transition_levels": [{"charges": "+4/+2", "above_valence_band_eV": 3.68, "below_conduction_band_eV": 2.27}, {"charges": "+2/0", "above_valence_band_eV": 4.63, "below_conduction_band_eV": 1.33}]}, "ground_state": {"method": "r²SCAN", "program": "our DFT code", "energy_above_hull_meV_per_atom": 38, "magnetic_order": "none"}, "notes_on_the_results": {"notes": ["VASP then ran HSE06 on five of the defect's structures and on the perfect cell, with the atoms held. Those are the states that were stable in r²SCAN or might become so, and the hybrid hasn't tested any other charge. The valence-band top is the perfect cell's highest level, moved by r²SCAN's step from its k-point to the true top, and the gap of 6.0 eV is HSE06's by our DFT code. These values leave out spin–orbit coupling, which hardly changes the ground state's gap.", "As the Fermi level rises through the gap, the defect's charge goes from +4 to +2, then 0. (+4/+2) lies 3.68 eV above the valence-band top and 2.27 eV below the conduction-band bottom. It takes more than one electron at once, but there the charge +3 lies 0.03 eV higher, so near that a negative U isn't shown. (+2/0) lies 4.63 eV above the valence-band top and 1.33 eV below the conduction-band bottom. It takes more than one electron at once, but there the charge +1 lies 0.00 eV higher, so near that a negative U isn't shown. No negative state was found to be stable in the gap.", "Counting from the valence-band top, the study from r²SCAN's energies, in the same gap, has (+4/+2) at 3.66 eV; (+2/+1) at 4.51 eV; (+1/0) at 4.51 eV.", "At a charge of +4, it has 8 O at 2.05 to 2.31 Å. At a charge of +2, it has 8 O at 2.20 to 2.25 Å. At a charge of 0, it has 8 O at 2.20 to 2.31 Å.", "Where Hf has a partly filled d or f shell, its levels are less sure, since its structures and spins are r²SCAN's, and a hybrid too can misplace such a shell. No run was made at a negative charge, since the search stops where PBEsol shows no level of the defect's own for more electrons, so such a state isn't ruled out.", "HSE06 often makes so wide a gap too narrow, by a few tenths of an eV or, in the widest, by over 2 eV, so levels may lie further from one edge or both than is given, and one just inside the true gap may be missed."]}, "run_times": {"this_property": ["Our DFT code, r²SCAN single point (6 atoms, 150 k-points): 4 s on 4 vCPUs (AMD EPYC).", "Our DFT code, HSE06 single point with band energies (6 atoms, 72 k-points, bands at 2 k-points): 11 s on 16 vCPUs (AMD EPYC).", "Our DFT code, r²SCAN single point with band energies (6 atoms, 256 k-points, bands at 4 k-points): 5 s on 4 vCPUs (AMD EPYC).", "Our DFT code, r²SCAN DFPT Γ-point phonons, permittivity and Born charges with their ground state (6 atoms, 150 k-points, further k-points of its own for the field's response): 18 s on 4 vCPUs (AMD EPYC).", "pydefect, finite-size charge corrections, 18 runs: 2 to 3 s each on 4 vCPUs, summing to 37 s.", "Its runs, timed or not, include those on the perfect crystal, and the semilocal search for the defect's structures."]}}